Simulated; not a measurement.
{"formula": "NaY(PO4)F", "space_group": "C2/m", "property": "point defect", "of": {"defect": "Zr on Y's site"}, "method": {"name": "HSE06 supercell at one k-point, with the atoms held where r²SCAN left them after a search in PBEsol, and corrected for its size", "program": "VASP 6.6.1, with our DFT code for the band gap and the permittivities, and pydefect 0.10.1 for the correction"}, "notes": ["Charges from +1 to −1 were calculated, in a supercell of 64 atoms whose images lie 9.5 Å apart. There, at one mean-value k-point, away from Γ, VASP relaxed 13 defect structures with PBEsol, and then, with r²SCAN, the best at each charge that the defect held. A relaxation stops, often at its first step in the second functional, once it is predicted to gain under 4 meV more in the first or 8 meV in the second, and that gain is counted. One that runs out of steps may have up to 50 meV left. The size correction (after Kumagai and Oba) uses a static permittivity of 8.4 to 12.1 by axis.", "Where Zr has a partly filled d or f shell, its levels are less sure, since its structures and spins come from semilocal functionals, and a hybrid too can misplace such a shell.", "Each charge's spin was chosen at a k-point that splits degenerate levels, and in PBEsol unless another came close there, so a higher one may be the true one. Only the nearest neighbours are listed, so longer bonds may be left out.", "The remaining notes are on the crystal's structure and ground state.", "The gap in r²SCAN is typically 20 to 30% too narrow, by our tests."], "caution": "Some of these results are doubtful; see the notes after them.", "values": {"host_band_gap_eV": 7.52, "stable_charges": [1, 0, -1], "transition_levels": [{"charges": "+1/0", "above_valence_band_eV": 5.3, "below_conduction_band_eV": 2.22}, {"charges": "0/-1", "above_valence_band_eV": 6.99, "below_conduction_band_eV": 0.52}]}, "structure": {"cell": {"a": 8.916, "b": 6.936, "c": 6.472, "beta": 105.99}, "sites": [["Na", "4g", 0, 0.205, 0], ["Y", "4i", 0.2172, 0, 0.6175], ["P", "4i", 0.346, 0, 0.2233], ["O", "4i", 0.2411, 0, 0.992], ["O", "4i", 0.4821, 0, 0.7744], ["O", "8j", 0.1938, 0.3243, 0.6544], ["F", "4i", 0.0192, 0, 0.3096]], "relaxed_in": "r²SCAN", "starting_structure": "a calculated one from the Materials Project"}, "ground_state": {"method": "r²SCAN", "program": "our DFT code", "energy_above_hull_meV_per_atom": 2, "magnetic_order": "none"}, "notes_on_the_results": {"notes": ["VASP then ran HSE06 on three of the defect's structures and on the perfect cell, with the atoms held. Those are the states that were stable in r²SCAN or might become so, with any other spin that lay lowest in PBEsol but that neither of the two could hold, and the hybrid hasn't tested any other charge. The valence-band top is the perfect cell's highest level, moved by r²SCAN's step from its k-point to the true top, and the gap of 7.5 eV is HSE06's by our DFT code.", "As the Fermi level rises through the gap, the defect's charge goes from +1 to 0, then −1. (+1/0) lies 5.30 eV above the valence-band top and 2.22 eV below the conduction-band bottom. (0/−1) lies 6.99 eV above the valence-band top and 0.52 eV below the conduction-band bottom.", "Counting from the valence-band top, the study from r²SCAN's energies, in the same gap, has (+1/0) at 5.39 eV; (0/−1) at 6.92 eV.", "At a charge of +1, it has 6 O at 2.17 to 2.33 Å and 2 F at 2.17 Å, where Y had 2 F at 2.28 Å and 6 O at 2.28 to 2.45 Å. At a charge of 0, with one unpaired electron and 96% of the atoms' spin on one Zr, it has 2 F at 2.22 to 2.27 Å and 6 O at 2.27 to 2.38 Å, where Y had 2 F at 2.28 Å and 6 O at 2.28 to 2.45 Å. At a charge of −1, with two unpaired electrons and 94% of the atoms' spin on one Zr, it has 2 F at 2.27 to 2.34 Å and 5 O at 2.31 to 2.39 Å, where Y had 2 F at 2.28 Å and 6 O at 2.28 to 2.45 Å (of which 1 O is now 3.23 Å away).", "HSE06 often makes so wide a gap too narrow, by a few tenths of an eV or, in the widest, by over 2 eV, so levels may lie further from one edge or both than is given, and one just inside the true gap may be missed."], "on_the_method": {"known_error": "Twenty donors' levels were 0.13 eV from measured ones on average, but the eight deeper than 0.1 eV were 0.3 off and the worst 1.2."}}, "run_times": {"this_property": ["Our DFT code, r²SCAN single point (16 atoms, 48 k-points): 9 s on 4 vCPUs (Intel Xeon).", "Our DFT code, HSE06 single point with band energies (16 atoms, 30 k-points, bands at 2 k-points): 37 s on 16 vCPUs (Intel Xeon).", "Our DFT code, r²SCAN single point with band energies (16 atoms, 100 k-points, bands at 4 k-points): 13 s on 4 vCPUs (Intel Xeon).", "Our DFT code, r²SCAN DFPT Γ-point phonons, permittivity and Born charges with their ground state (16 atoms, 48 k-points, further k-points of its own for the field's response): 28 s on 16 vCPUs (AMD EPYC).", "pydefect, finite-size charge corrections, 14 runs: 2 to 3 s each on 4 vCPUs (Intel Xeon), summing to 31 s.", "Its runs, timed or not, include those on the perfect crystal, and the semilocal search for the defect's structures."]}}